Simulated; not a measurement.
{"formula": "SrMg5Sb4", "space_group": "P-3m1", "property": "relaxed structure and formation energy", "method": {"name": "r²SCAN+rVV10", "program": "dft", "known_error": "On compounds with a large volume per atom in our tests, it missed measured formation enthalpies by 0.06 eV per atom and volumes by 1.7% on average. Its competing phases and elements may have used one too. Put on one zero, their energies agreed within 0.13 meV per atom in nine of ten, but about one magnetic run in fifty ended in another state."}, "notes": ["A learned potential took the relaxation's first steps, and DFT finished it. No distortion of lower symmetry was looked for, except any that an order of spins or orbitals brings, so the crystal may be unstable against one.", "The values with spin–orbit coupling rest on a further run, with no atom moved. All the others leave it out.", "The hull is built from a list of measured and predicted phases of these elements, in the same method. Most of those were relaxed by a learned potential and then loosely by DFT, which in a few left the potential's cell as it was.", "A label such as Mg1 counts that element's sites, in the structure's order.", "Our list of phases has no other structure of this formula, so none was compared.", "Without spin–orbit coupling, a narrow gap in r²SCAN+rVV10 of a compound of Sb, Te, Hg or Tl can be too wide as well as too narrow.", "With spin–orbit coupling a gap in r²SCAN+rVV10 is usually too narrow, so it needn't be nearer the real one than the gap without."], "values": {"formation_energy_eV_per_atom": -0.704, "energy_above_hull_meV_per_atom": 8, "cohesive_energy_eV_per_atom": 2.92, "band_gap_eV": 0.79, "gap_is_direct": false, "least_direct_gap_eV": 1.71, "density_g_per_cm3": 4.14, "volume_Å3_per_atom": 27.95, "magnetic_order": "none", "formation_energy_with_spin_orbit_eV_per_atom": -0.704, "band_gap_with_spin_orbit_eV": 0.65, "least_direct_gap_with_spin_orbit_eV": 1.66, "dimensions_of_bonding": 3, "is_polar": false, "nearest_neighbours_Å": {"Mg–Sb": 2.83, "Sr–Sb": 3.36}, "neighbours": {"Sr": "6 Sb at 3.36 Å [octahedron]", "Mg1": "6 Sb at 3.13 Å [octahedron, angles 85 to 95°]", "Mg2": "4 Sb (3 at 2.83 and 1 at 2.92 Å) and 3 Mg at 3.32 Å", "Mg3": "4 Sb (3 at 2.84 and 1 at 2.90 Å) and 3 Mg at 3.32 Å", "Sb1": "7 Mg (3 at 2.84, 1 at 2.92 and 3 at 3.13 Å)", "Sb2": "4 Mg (3 at 2.83 and 1 at 2.90 Å) and 3 Sr at 3.36 Å"}, "shortest_distances_of_other_pairs_Å": {"Sr–Mg": 3.99}, "lowest_mixture_of_other_formulas": [{"formula": "Mg3Sb2", "space_group": "Ia-3", "share_of_atoms": 0.5, "formation_energy_eV_per_atom": -0.492, "structure_is_from": "the Materials Project"}, {"formula": "SrMg2Sb2", "space_group": "P-3m1", "share_of_atoms": 0.5, "formation_energy_eV_per_atom": -0.931, "structure_is_from": "the Materials Project"}], "energy_above_that_mixture_meV_per_atom": 8}, "structure": {"cell": {"a": 4.63, "c": 15.051}, "sites": [["Sr", "1a", 0, 0, 0], ["Mg", "1b", 0, 0, 0.5], ["Mg", "2d", "1/3", "2/3", 0.1972], ["Mg", "2d", "1/3", "2/3", 0.6722], ["Sb", "2d", "1/3", "2/3", 0.3914], ["Sb", "2d", "1/3", "2/3", 0.8648]], "relaxed_in": "r²SCAN+rVV10", "before_relaxation": {"source": "a calculated one, made by putting other elements into a structure from the Materials Project or the Crystallography Open Database and relaxing it with the learned potential PET-OMat", "space_group": "P-3m1", "cell": {"a": 4.696, "c": 15.029}, "sites": [["Sr", "1a", 0, 0, 0], ["Mg", "1b", 0, 0, 0.5], ["Mg", "2d", "1/3", "2/3", 0.198], ["Mg", "2d", "1/3", "2/3", 0.6704], ["Sb", "2d", "1/3", "2/3", 0.3945], ["Sb", "2d", "1/3", "2/3", 0.8652]]}}, "notes_on_the_results": {"notes": ["The formation energy is relative to fcc Sr (ferromagnetic in r²SCAN+rVV10, unlike the real metal; the moments lower it by about 8 meV per atom), hcp Mg and rhombohedral Sb.", "The Mg₃Sb₂ in the mixture lies 7 meV per atom below its usual form, which is in space group P-3m1 (COD 1539534).", "No moments survive from a start with parallel spins.", "The band gap is indirect, from Γ to M. The least direct gap lies at a point near k = (0, 0.44, 0.33). Here k is in the reciprocal axes of the conventional cell."]}, "run_times": {"relaxation_and_ground_state": ["The learned potential PET-MAD, first guess at the structure, which DFT may not use (10 atoms): 15 s on 4 vCPUs (AMD EPYC).", "r²SCAN+rVV10 single point, 3 runs (10 atoms): from 6 s (36 k-points, spin-polarised) to 11 s (192 k-points) on 4 vCPUs (AMD EPYC), summing to 26 s.", "r²SCAN+rVV10 relaxation (10 atoms, 98 k-points, 5 steps): 9 s on 16 vCPUs (AMD EPYC).", "r²SCAN+rVV10 single point with band energies (10 atoms, 98 k-points, bands at 69 k-points): 8 s on 16 vCPUs (AMD EPYC).", "r²SCAN+rVV10 single point with band energies (10 atoms, 98 k-points, bands at 26 k-points): 14 s on 4 vCPUs (AMD EPYC).", "r²SCAN+rVV10+SOC single point with band energies, 2 runs (10 atoms, 54 k-points): 11 s (bands at 9 k-points) and 11 s (with a search for the band edges over many further k-points) on 16 vCPUs (AMD EPYC).", "Together these used 14 vCPU-minutes."]}}